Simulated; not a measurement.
{"material": "amorphous AlTaO₄ on monolayer WS₂", "family": "amorphous insulators on monolayer channels", "design": {"channel": "WS2", "host": "Ta", "guest": "Al", "share": 0.5, "nitrogen": 0}, "what": "one cell of amorphous AlTaO₄", "formula": "Al18Ta18O72", "method": "Quenched from the melt with the learned potential PET-MAD, which also gave the vibrations, and relaxed with its cell in r²SCAN (our DFT code). The gap with vibrations is from one snapshot, so its difference from the gap at rest is noisy. A gap is at Γ. It passes over one filled level for every 20 anions, and up to as many empty ones that are spread over fewer than ten atoms. The optical permittivity is from r²SCAN in VASP.", "check_against_measurements": {"summary": "This method failed its check, against 20 barriers for holes by photoemission on MoS₂ and WS₂ of one or more layers. A change of insulator was 1.31 eV off (root mean square), where 0.5 was allowed and predicting no change gives 1.28. The values were 1.0 eV off, and the worst, one each of TiO₂ and ZnO, 2.5 eV. Three changes of channel on silica were 0.95 eV off, against 0.57. Six conduction edges by internal photoemission were from 0.4 eV too low to 1.4 eV too high. These figures are from before hydrogen was tethered to the anions in the melt. The channel's gap, which the barrier for electrons subtracts, is unchecked, as are the density, the permittivity and the bonds.", "properties": {}}, "caveats": ["By our own rule, a cell is partly crystallised if its cations' strongest Bragg peak is over half a perfect crystal's. Glassy ones have 0.15 to 0.4 of it, and some lie between.", "The hybrid's gaps of these glasses can miss those of real films by about 2 eV either way. Silica's is 9.9 eV against a measured 8.9 (Afanas'ev and Stesmans, 2000)."], "quench_ps": 13.8, "partly_crystallised": false, "density_g_cm3": 4.887, "optical_permittivity_zz": 2.973, "gap_ev": {"r2scan": 4.272, "hse06": 5.432, "dielectric_dependent_pbe0": 7.056, "dielectric_dependent_pbe0_with_vibrations": 7.119}, "cations": {"Al": {"anions_around": 4.167, "median_bond_angstrom": 1.773}, "Ta": {"anions_around": 5.167, "median_bond_angstrom": 1.913}}, "largest_force_left_ev_angstrom": 0.031, "structure_from_learned_potential": {"lattice_angstrom": [[11.909, 0.0, 0.0], [0.0, 11.909, 0.0], [0.0, 0.0, 11.909]], "sites_fractional": [["O", 0.1603, 0.6487, 0.4364], ["O", 0.5117, 0.321, 0.538], ["Al", 0.1261, 0.079, 0.6869], ["O", 0.4337, 0.7733, 0.7316], ["O", 0.2244, 0.8209, 0.8422], ["O", 0.8675, 0.347, 0.7494], ["O", 0.0555, 0.9504, 0.6659], ["O", 0.0465, 0.1705, 0.7807], ["O", 0.0782, 0.9703, 0.2247], ["Ta", 0.933, 0.9075, 0.5841], ["O", 0.2617, 0.9133, 0.049], ["Ta", 0.6056, 0.0757, 0.79], ["O", 0.5824, 0.7461, 0.5679], ["O", 0.5166, 0.5647, 0.6881], ["O", 0.0733, 0.3263, 0.6159], ["O", 0.261, 0.5405, 0.2865], ["O", 0.6894, 0.1518, 0.4555], ["O", 0.8402, 0.4372, 0.4992], ["Ta", 0.9191, 0.6727, 0.6988], ["O", 0.0532, 0.2049, 0.0305], ["O", 0.1164, 0.1869, 0.3556], ["O", 0.4419, 0.3799, 0.3096], ["Ta", 0.0258, 0.5867, 0.4668], ["Al", 0.8291, 0.6767, 0.257], ["Ta", 0.1993, 0.2211, 0.0708], ["Al", 0.413, 0.3902, 0.4544], ["O", 0.4661, 0.0968, 0.853], ["O", 0.2376, 0.1099, 0.1716], ["Ta", 0.9261, 0.9542, 0.2016], ["O", 0.9283, 0.6194, 0.3501], ["Ta", 0.6929, 0.5245, 0.0433], ["Ta", 0.3245, 0.7041, 0.8332], ["Ta", 0.3406, 0.437, 0.2072], ["Al", 0.8028, 0.429, 0.6375], ["Al", 0.9112, 0.4515, 0.1227], ["O", 0.856, 0.0507, 0.6021], ["O", 0.6663, 0.4195, 0.6891], ["O", 0.8841, 0.8056, 0.2085], ["O", 0.4034, 0.9646, 0.2363], ["Al", 0.6161, 0.266, 0.0403], ["O", 0.9133, 0.2295, 0.4393], ["O", 0.6029, 0.1858, 0.6676], ["Ta", 0.4188, 0.645, 0.5959], ["Al", 0.5589, 0.178, 0.5172], ["O", 0.6732, 0.5131, 0.8907], ["O", 0.9624, 0.7404, 0.5467], ["O", 0.836, 0.4099, 0.9984], ["Al", 0.651, 0.5703, 0.7557], ["Al", 0.4135, 0.9943, 0.3828], ["O", 0.0669, 0.4026, 0.8439], ["Al", 0.5799, 0.8015, 0.7137], ["O", 0.1486, 0.1303, 0.5517], ["O", 0.3694, 0.7504, 0.4706], ["Al", 0.552, 0.3321, 0.6831], ["O", 0.0505, 0.4261, 0.4187], ["O", 0.7966, 0.5761, 0.6847], ["O", 0.2567, 0.9877, 0.3827], ["O", 0.4095, 0.7069, 0.9632], ["Ta", 0.215, 0.9715, 0.9028], ["Ta", 0.2535, 0.9504, 0.2041], ["O", 0.2444, 0.038, 0.7624], ["O", 0.6914, 0.1607, 0.0999], ["O", 0.22, 0.7977, 0.2623], ["O", 0.4681, 0.2585, 0.0301], ["O", 0.2941, 0.6227, 0.6893], ["O", 0.6597, 0.7131, 0.7888], ["Ta", 0.0775, 0.5354, 0.9168], ["Al", 0.906, 0.3705, 0.3865], ["O", 0.7014, 0.0237, 0.8989], ["O", 0.6276, 0.3999, 0.1025], ["O", 0.4416, 0.323, 0.7798], ["O", 0.2224, 0.3392, 0.1745], ["O", 0.0658, 0.9966, 0.9214], ["Ta", 0.1336, 0.2876, 0.4757], ["O", 0.7048, 0.7137, 0.332], ["Al", 0.7988, 0.3158, 0.8852], ["Al", 0.0131, 0.3108, 0.7429], ["O", 0.6011, 0.6418, 0.0854], ["Al", 0.9971, 0.128, 0.9175], ["O", 0.4023, 0.5123, 0.0886], ["Al", 0.7744, 0.0931, 0.006], ["O", 0.2208, 0.5908, 0.9032], ["O", 0.997, 0.9816, 0.4465], ["O", 0.2639, 0.3207, 0.9532], ["O", 0.8365, 0.0388, 0.2978], ["Ta", 0.8329, 0.0977, 0.4489], ["O", 0.5391, 0.9063, 0.3959], ["O", 0.9834, 0.643, 0.8448], ["Ta", 0.3892, 0.2385, 0.9006], ["O", 0.8849, 0.0109, 0.0624], ["O", 0.7772, 0.8974, 0.4796], ["O", 0.4059, 0.534, 0.4852], ["O", 0.45, 0.1059, 0.4637], ["O", 0.6592, 0.2627, 0.8929], ["O", 0.5942, 0.9474, 0.7061], ["O", 0.8201, 0.5768, 0.1419], ["Al", 0.1295, 0.053, 0.4203], ["O", 0.8619, 0.1817, 0.9183], ["O", 0.8979, 0.3796, 0.2444], ["Al", 0.4558, 0.6522, 0.0936], ["O", 0.015, 0.5612, 0.6287], ["O", 0.2778, 0.3372, 0.4742], ["O", 0.0376, 0.5075, 0.064], ["Ta", 0.3012, 0.692, 0.34], ["O", 0.2765, 0.1183, 0.9586], ["O", 0.8692, 0.8226, 0.712], ["Ta", 0.6513, 0.814, 0.4398], ["O", 0.4165, 0.6916, 0.2314]]}, "structure_after_r2scan": {"lattice_angstrom": [[12.094, 0.058, 0.282], [0.058, 11.85, 0.099], [0.282, 0.099, 11.612]], "sites_fractional": [["O", 0.163, 0.6295, 0.431], ["O", 0.5121, 0.3213, 0.5281], ["Al", 0.122, 0.0787, 0.6984], ["O", 0.4285, 0.7662, 0.7229], ["O", 0.2214, 0.8224, 0.842], ["O", 0.8684, 0.3585, 0.7487], ["O", 0.0471, 0.9531, 0.6795], ["O", 0.0396, 0.1675, 0.7925], ["O", 0.0738, 0.951, 0.2099], ["Ta", 0.9321, 0.9114, 0.5939], ["O", 0.2744, 0.9074, 0.0493], ["Ta", 0.6074, 0.0729, 0.7867], ["O", 0.5854, 0.7419, 0.5681], ["O", 0.518, 0.5489, 0.6797], ["O", 0.0718, 0.3279, 0.6213], ["O", 0.2853, 0.5254, 0.2744], ["O", 0.6792, 0.138, 0.4468], ["O", 0.8593, 0.4544, 0.4928], ["Ta", 0.9144, 0.6724, 0.7017], ["O", 0.0496, 0.21, 0.0427], ["O", 0.1119, 0.1914, 0.3621], ["O", 0.4525, 0.3668, 0.297], ["Ta", 0.0228, 0.5814, 0.4602], ["Al", 0.8314, 0.6851, 0.2535], ["Ta", 0.1944, 0.2169, 0.076], ["Al", 0.4163, 0.391, 0.4423], ["O", 0.4772, 0.1004, 0.8704], ["O", 0.2244, 0.0997, 0.176], ["Ta", 0.9278, 0.9572, 0.1796], ["O", 0.9353, 0.633, 0.3418], ["Ta", 0.6993, 0.527, 0.0414], ["Ta", 0.3165, 0.7013, 0.8339], ["Ta", 0.3589, 0.4193, 0.1863], ["Al", 0.8108, 0.4359, 0.6327], ["Al", 0.9099, 0.4572, 0.1274], ["O", 0.8414, 0.0471, 0.6087], ["O", 0.6731, 0.4129, 0.6755], ["O", 0.8748, 0.8125, 0.1855], ["O", 0.3997, 0.962, 0.236], ["Al", 0.6075, 0.2703, 0.0575], ["O", 0.8947, 0.2271, 0.4466], ["O", 0.5964, 0.1844, 0.6624], ["Ta", 0.422, 0.6399, 0.5927], ["Al", 0.5504, 0.174, 0.5111], ["O", 0.6906, 0.4894, 0.8827], ["O", 0.965, 0.7466, 0.5498], ["O", 0.8421, 0.4249, 0.0003], ["Al", 0.6477, 0.5592, 0.7523], ["Al", 0.4074, 0.9911, 0.3845], ["O", 0.0638, 0.4003, 0.8515], ["Al", 0.573, 0.7927, 0.7175], ["O", 0.1503, 0.1316, 0.5596], ["O", 0.3701, 0.7474, 0.4703], ["Al", 0.5528, 0.3372, 0.6722], ["O", 0.0554, 0.4203, 0.4111], ["O", 0.7915, 0.5812, 0.6815], ["O", 0.2496, 0.9843, 0.3872], ["O", 0.4032, 0.7118, 0.9587], ["Ta", 0.2219, 0.9739, 0.9077], ["Ta", 0.2533, 0.9392, 0.2083], ["O", 0.2453, 0.0403, 0.761], ["O", 0.6786, 0.1573, 0.1102], ["O", 0.2274, 0.785, 0.2677], ["O", 0.4592, 0.2761, 0.0522], ["O", 0.297, 0.6136, 0.6883], ["O", 0.6395, 0.698, 0.7988], ["Ta", 0.0728, 0.5353, 0.9202], ["Al", 0.9144, 0.3638, 0.387], ["O", 0.7147, 0.0359, 0.8863], ["O", 0.6315, 0.407, 0.1123], ["O", 0.4494, 0.3262, 0.7827], ["O", 0.2285, 0.333, 0.1764], ["O", 0.0773, 0.0026, 0.939], ["Ta", 0.1416, 0.291, 0.4809], ["O", 0.706, 0.7186, 0.3297], ["Al", 0.7877, 0.3399, 0.886], ["Al", 0.0075, 0.309, 0.7538], ["O", 0.6063, 0.649, 0.0631], ["Al", 0.9844, 0.1267, 0.9396], ["O", 0.4178, 0.5127, 0.0717], ["Al", 0.7654, 0.1176, 0.9974], ["O", 0.2153, 0.5894, 0.9058], ["O", 0.9966, 0.9866, 0.4543], ["O", 0.2662, 0.3222, 0.953], ["O", 0.8501, 0.0382, 0.2916], ["Ta", 0.8233, 0.0904, 0.4488], ["O", 0.5367, 0.9091, 0.3968], ["O", 0.9769, 0.6409, 0.8483], ["Ta", 0.3966, 0.2445, 0.911], ["O", 0.8882, 0.0352, 0.0411], ["O", 0.7746, 0.9027, 0.4756], ["O", 0.409, 0.537, 0.4683], ["O", 0.4404, 0.1043, 0.4649], ["O", 0.6587, 0.2653, 0.9091], ["O", 0.5885, 0.9392, 0.7137], ["O", 0.8151, 0.5792, 0.1475], ["Al", 0.1272, 0.057, 0.4292], ["O", 0.8623, 0.2098, 0.9234], ["O", 0.8976, 0.3736, 0.2447], ["Al", 0.4622, 0.6535, 0.0829], ["O", 0.0099, 0.5605, 0.6266], ["O", 0.2842, 0.3392, 0.4756], ["O", 0.0364, 0.5153, 0.0741], ["Ta", 0.3115, 0.6755, 0.3404], ["O", 0.2834, 0.1213, 0.9616], ["O", 0.8588, 0.8207, 0.7203], ["Ta", 0.6513, 0.8203, 0.4381], ["O", 0.4256, 0.6904, 0.2259]]}, "run_times": ["r²SCAN and HSE06 on the channel in our DFT code, 2 runs (3 to 12 atoms): 22 to 28 s each on 16 vCPUs (AMD EPYC, Intel Xeon).", "melt, quench and vibrations of the glass with PET-MAD, 6 runs (108 atoms): 1,697 to 1,790 s each on 4 vCPUs (AMD EPYC).", "r²SCAN relaxation of the glass in our DFT code, 6 runs (108 atoms): 125 to 575 s each on 16 vCPUs (AMD EPYC).", "levels of the glass in our DFT code, once with HSE06 and twice with dielectric-dependent PBE0, 6 runs (108 atoms): 189 to 618 s each on 16 vCPUs (AMD EPYC, Intel Xeon).", "melt and quench of the film with PET-MAD, 16 runs (132 atoms): 754 to 1,590 s each on 4 vCPUs (Intel Xeon).", "relaxation of the sheet on the film with PET-MAD and D3, 16 runs (168 atoms): 321 to 772 s each on 4 vCPUs (AMD EPYC).", "r²SCAN+rVV10 relaxation of the stack in our DFT code, 16 runs (168 atoms): 78 to 304 s each on 16 vCPUs (AMD EPYC, Intel Xeon)."]}